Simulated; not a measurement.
{"formula": "HgCd3Te4", "space_group": "P-43m", "property": "core-level shift in X-ray photoemission", "of": {"line": "Cd 3d", "reference": "cadmium, in space group 194"}, "method": {"name": "r²SCAN without spin–orbit coupling, with a core electron taken out of one atom in a supercell of 32 atoms, and the valence electrons relaxed (ΔSCF). Our own script subtracts the reference crystal's result", "program": "VASP 6.6.1, with our DFT code and pydefect 0.10.1 for a charged supercell's images", "known_error": "In our tests on 31 lines of mostly covalent crystals with a gap and no oxygen or halogen, it missed the measured shifts by 0.3 eV on average, usually too high, and by about 0.9 in diamond, AlN and ZnS, while in ionic oxides most shifts were about 1 eV too high."}, "notes": ["The hole leaves the supercell charged. The screening part includes a correction of +0.23 eV for its periodic images, with the electrons' permittivity of 8.8 that our DFT code gives in r²SCAN.", "Counted from the valence band's top, as the known error's measurements of such crystals are too, a shift tells as much of that top as of the atom's charge. Counted from the Fermi level, as most spectra are, the line would lie higher by up to that top's real distance from the conduction band. The top is r²SCAN's, whose error differs between kinds of state, so a small shift between two crystals with unlike tops may be the functional's.", "If the valence band's top is mainly of the p states of Te, spin–orbit coupling would raise it, and the shift with it, by tenths of an eV.", "A positive shift is a higher binding energy than the reference's. The initial-state part is from the level's depth in the ground state, and the screening part is positive where the hole is screened less well than in the reference. Satellites, vibrations and surfaces are left out.", "The level's depth is from the crystal's own cell, and the screening part from two runs of the supercell with the same settings, with the hole and without. There the hole's atom is a species of its own, and the others may have softer PAW files.", "The reference was calculated at its measured structure.", "The remaining notes are on the crystal's structure and ground state.", "The ground state's two gaps alone don't show whether spin–orbit coupling has inverted the bands.", "Without spin–orbit coupling, a narrow gap in r²SCAN+rVV10 of a compound of Sb, Te, Hg or Tl can be too wide as well as too narrow.", "With spin–orbit coupling a gap in r²SCAN+rVV10 is usually too narrow, unless the bands are inverted, so it needn't be nearer the real one than the gap without."], "structure": {"cell": {"a": 6.519}, "sites": [["Hg", "1a", 0, 0, 0], ["Cd", "3c", 0, 0.5, 0.5], ["Te", "4e", 0.2506, 0.2506, 0.2506]], "relaxed_in": "r²SCAN+rVV10", "starting_structure": "an ordered model of a disordered alloy, made by putting other elements into a structure from the Materials Project or the Crystallography Open Database and relaxing it with the learned potential PET-OMat"}, "values": {"binding_energy_from_the_valence_band_top_eV": 404.67, "binding_energy_shift_eV": -0.53, "initial_state_part_eV": -1.27, "screening_part_eV": 0.74, "counted_from": "the valence band's top", "reference_counted_from": "the Fermi level"}, "ground_state": {"method": "r²SCAN+rVV10", "program": "our DFT code", "energy_above_hull_meV_per_atom": 4, "magnetic_order": "none"}, "run_times": {"this_property": ["Our DFT code, r²SCAN DFPT permittivity and Born charges with their ground state (8 atoms, 128 k-points, 128-point k-mesh for the density and further k-points of its own for the field's response): 41 s on 16 vCPUs (AMD EPYC).", "pydefect, image-charge correction: 2 s on 4 vCPUs (AMD EPYC).", "Its runs, timed or not, include those on its reference."]}}